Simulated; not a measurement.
{"formula": "YMnAl", "space_group": "Pnma", "property": "plasma frequency and Fermi velocity", "method": {"name": "r²SCAN", "program": "The DFT code and BoltzTraP2 26.3.1", "known_error": "In our tests on 28 metals, its plasma frequencies missed the measured ones by 13% in the median and were mostly too high, most of all in the magnets Fe and FeSn, at 1.7 and 2.6 times the measured."}, "notes": ["BoltzTraP2 interpolated the bands from 360 irreducible k-points. The sums over the Fermi surface are at 300 K, without spin–orbit coupling. The plasma frequency is Drude's, unscreened. All electrons are taken to have one mean free path λ, which isn't calculated. Correlations that make electrons heavier are left out.", "These are the figures of the magnetic order that is given, and can change much with that order.", "The remaining notes are on the crystal's structure and ground state.", "r²SCAN can give a metal moments that are too large, or that the real one lacks, and can choose the wrong order.", "r²SCAN's large moments on Mn made several metals' volumes over 5% too large in our tests."], "caution": "The crystal's structure or ground state is in some doubt; see the notes after the results.", "structure": {"cell": {"a": 7.133, "b": 4.545, "c": 7.903}, "sites": [["Y", "4c", -0.0004, 0.25, 0.2053], ["Mn", "4c", 0.3215, 0.25, 0.9235], ["Al", "4c", 0.2095, 0.25, 0.5926]], "relaxed_in": "r²SCAN", "starting_structure": "a calculated one from the Open Quantum Materials Database"}, "values": {"plasma_frequency_eV": 1.85, "rms_fermi_velocity_1e5_m_per_s": 2.92, "resistivity_times_mean_free_path_1e-16_ohm_m2": 45.2, "lowest_plasma_frequency_eV": 1.7, "highest_plasma_frequency_eV": 1.94, "resistivity_times_mean_free_path_along_best_axis_1e-16_ohm_m2": 39.9, "resistivity_times_mean_free_path_along_worst_axis_1e-16_ohm_m2": 57.4}, "ground_state": {"method": "r²SCAN", "program": "dft", "energy_above_hull_meV_per_atom": 48, "magnetic_order": "antiferromagnetic"}, "notes_on_the_results": {"notes": ["The plasma frequency is 1.94 eV along a, 1.89 along b and 1.70 along c, with a root mean square of 1.85. On their own k-mesh, these sums have 0.33 states per eV and atom at the Fermi level.", "The resistivity times λ is 39.9 × 10⁻¹⁶ Ω m² along b, 42.0 along a and 57.4 along c, with a harmonic mean of 45.2.", "The remaining notes are on the crystal's structure and ground state.", "The crystal lies 48 meV per atom above another structure of this formula, one from the Materials Project in space group Imma.", "Against the structure on which the magnetic orders were first compared, the lowest one's relaxation shifts atoms by up to 0.13 Å."]}, "run_times": {"this_property": ["r²SCAN single point with band energies, 5 runs (12 atoms, 360 k-points, spin-polarised): from 49 s (bands at 156 k-points) to 97 s (bands at 320 k-points) on 16 vCPUs (Intel Xeon), summing to 6.4 min.", "BoltzTraP2, band interpolation and Boltzmann transport, 3 runs (12 atoms, 12 bands): from 3 s (63 irreducible k-points) to 4 s (360 irreducible k-points) on 4 vCPUs (AMD EPYC), summing to 10 s.", "Together these used 1.7 vCPU-hours."]}}